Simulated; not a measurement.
{"formula": "MnSiO3", "space_group": "P2_1/c", "property": "the elastic constants, and the bulk, shear and Young's moduli, in a hybrid", "method": {"name": "small strains in a hybrid, starting from the crystal as relaxed in PBE0", "program": "dft", "run_in": "PBE0", "as_run": ["The DFT code strained the relaxed crystal in PBE0. Its stresses aren't corrected for its coarse k-mesh, since we make no such correction for a magnetic insulator."], "in_general": "The crystal is strained slightly along each independent direction, in the hybrid that relaxed it and its own magnetic order. Each cell's atoms are relaxed on a coarse k-mesh, and r²SCAN's change of stress on a fine one corrects for that, except in a magnetic or correlated insulator, or where a strain nearly closes r²SCAN's gap. The moduli are Hill's means at 0 K. The DFT code relaxes the crystal and each strained cell's atoms, and gives the stresses. Our own scripts combine them and fit the constants."}, "notes": ["The DFT code strained the relaxed crystal in PBE0. Its stresses aren't corrected for its coarse k-mesh, since we make no such correction for a magnetic insulator."], "caution": "Some of these results are doubtful; see the notes after them.", "values": {"bulk_modulus_in_GPa": null, "shear_modulus_in_GPa": null, "Young's_modulus_in_GPa": null}, "structure": {"cell": {"a": 9.553, "b": 9.335, "c": 5.373, "beta": 101.82}, "sites": [["Mn", "4e", 0.2502, 0.0009, 0.4991], ["Mn", "4e", 0.2499, 0.6444, 0.4991], ["Si", "4e", 0.0482, 0.1654, 0.778], ["Si", "4e", 0.452, 0.1653, 0.224], ["O", "4e", 0.1008, 0.233, 0.0636], ["O", "4e", 0.1254, 0.6618, 0.7838], ["O", "4e", 0.1258, 0.014, 0.7626], ["O", "4e", 0.3744, 0.662, 0.2146], ["O", "4e", 0.3749, 0.0133, 0.2357], ["O", "4e", 0.3987, 0.2643, 0.4409]], "relaxed_in": "PBE0", "starting_structure": "a measured one from the Crystallography Open Database"}, "notes_on_the_results": {"notes": ["Stiffness: a strain of about 1% moves atoms by up to 0.26 Å, too far for the stresses to be taken as linear in it, so there are no reliable elastic constants. The crystal is very soft along that motion, or unstable. Atoms of the site O6 move furthest, one of them roughly along [01−1], under the strain ε₃ = −1% (x along a and y in the plane of a and b).", "A linear fit to the stresses all the same gives, in GPa, C₁₁ = 181, C₁₂ = 70.4, C₁₃ = 61.5, C₂₂ = 100, C₂₃ = 37.7, C₃₃ = 139, C₄₄ = 54.6, C₅₅ = 58.5, C₆₆ = 53.0, C₁₅ = −28.6, C₂₅ = −9.3, C₃₅ = −44.2, C₄₆ = −9.8 (atoms relaxed under strains of about 1%, x along a and y in the plane of a and b). Hill's mean of those gives a bulk modulus of 74.7 GPa and a shear modulus of 46.2 GPa. These numbers may be far off, and don't count as results."]}, "run_times": {"this_calculation": ["PBE0 relaxation in a fixed cell for the elastic constants, 9 runs (40 atoms, 12 k-points, spin-polarised): from 1.9 min (4 steps) to 13 min (13 steps) on 16 vCPUs, summing to 39 min."]}}